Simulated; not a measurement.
{"formula": "K4Ge9O20", "space_group": "I4_1/a", "property": "refractive index and optical absorption", "method": {"name": "r²SCAN by independent particles, moved to HSE06's gap, without excitons, local fields, phonons or spin–orbit coupling", "program": "dft", "known_error": "In our tests on 54 crystals with direct gaps over 1.2 eV, it missed the refractive index measured below the gap by 3% on average, while Abbe numbers were about a quarter too high, and absorption near the edge was often only half the measured."}, "notes": ["The remaining notes are on the crystal's structure and ground state.", "The gap in r²SCAN is typically 20 to 30% too narrow, by our tests."], "values": {"refractive_index_at_long_wavelengths": 1.67, "electronic_permittivity": 2.79, "refractive_index_at_589_nm": 1.69, "birefringence_at_long_wavelengths": 0.005, "birefringence_at_589_nm": 0.005, "abbe_number": 53, "onset_of_direct_absorption_at_1_per_μm_eV": 5.48, "onset_above_band_gap_eV": 0.31, "onset_of_direct_absorption_at_10_per_μm_eV": 6.26, "direct_absorption_at_589_nm_per_μm": 0, "efficiency_of_an_ideal_solar_cell_0.5_μm_thick_by_direct_absorption_percent": 0.0}, "structure": {"origin_choice": 2, "cell": {"a": 15.777, "c": 7.542}, "sites": [["K", "16f", 0.0861, 0.0569, 0.1561], ["Ge", "4a", 0, 0.25, 0.125], ["Ge", "16f", 0.024, 0.342, 0.7586], ["Ge", "16f", 0.1409, 0.057, 0.683], ["O", "16f", 0.0212, 0.3283, 0.5062], ["O", "16f", 0.0284, 0.3391, 0.0013], ["O", "16f", 0.0375, 0.0571, 0.7628], ["O", "16f", 0.1272, 0.4009, 0.7513], ["O", "16f", 0.1731, 0.4539, 0.3768]], "relaxed_in": "r²SCAN", "starting_structure": "a calculated one from the Materials Project"}, "ground_state": {"method": "r²SCAN", "program": "dft", "energy_above_hull_meV_per_atom": 0, "magnetic_order": "none"}, "notes_on_the_results": {"notes": ["Every transition is moved up by 1.16 eV, which makes the least direct gap 5.19 eV, as in HSE06. That is also its band gap, to within 0.02 eV.", "The transition across r²SCAN's least direct gap, at Γ, is weak: its Kane energy 2|p|²/m is 0.34 eV, as a mean over polarisations (0.51 across c and 0.00 along c). That is summed over the 4 transitions within about 0.03 eV of the lowest. The first transition at that point whose mean Kane energy is 1 eV or more lies 0.71 eV higher.", "Some polarisation reaches 1 per μm at 5.41 eV, and at 5.56 eV all of them do, a spread of 0.14 eV. By axis, it is first reached at 5.41 eV across c and 5.56 eV along c.", "The onsets share the error of HSE06's gap. In our tests on crystals other than halides to which it gave 4 to 6 eV, HSE06 missed 14 measured band gaps by 0.4 eV on average, nearly always too narrow, and 28 edges of absorption by as much, either way."]}, "run_times": {"this_property": ["HSE06 single point with band energies (66 atoms, 3×3×3 k-mesh, bands at 1 k-point): 63 s on 32 vCPUs (AMD EPYC).", "r²SCAN single point with independent-particle optics (66 atoms, 24 k-points, 481 bands, k·p interpolation between the k-points): 90 s on 16 vCPUs (Intel Xeon).", "r²SCAN single point with independent-particle optics (66 atoms, 24 k-points, 1 k-point for the optics, 114 empty bands): 42 s on 16 vCPUs (AMD EPYC).", "Together these used 69 vCPU-minutes."]}}